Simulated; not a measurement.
{"formula": "LiNp2Cl11", "space_group": "Ibam", "property": "magnetic ground state among collinear orders", "method": {"name": "r²SCAN+rVV10", "program": "dft", "known_error": "On compounds of Ce, Yb and the actinides in our tests, it told rightly whether a magnet has a net moment or is an antiferromagnet in 29 of 41, and gave moments to 30 of 43 that have no magnetic order."}, "notes": ["The moments are spins alone, and a site's is that within a sphere whose radius is about 0.4 of its atom's shortest bond.", "A label such as Cl2 counts that element's sites, in the structure's order.", "The values with spin–orbit coupling rest on a further run, with no atom moved and the spins started along c. All the others leave it out. A small change in an actinide's spin doesn't show that the coupling matters little.", "A partly filled 5f shell has several states in r²SCAN, and a calculation can end in one that is up to 0.1 eV per atom above the lowest, with another gap and another ranking of the magnetic orders.", "The moments on neptunium are the spins alone, without the orbital moment, which opposes the spin and is usually as large or larger. The real moments on neptunium, and their order, may be quite different, or they may vanish.", "The fillings of the 5f orbitals in these states weren't compared, so some of the difference between them may not be a coupling of the spins.", "r²SCAN puts the filled 5f levels of neptunium too high and the empty ones too low, so the real gap may be much wider than r²SCAN's, as it was by 1.5 to 2 eV in our tests of three dioxides.", "With spin–orbit coupling a gap in r²SCAN+rVV10 is usually too narrow, so it needn't be nearer the real one than the gap without."], "caution": "Some of these results are doubtful; see the notes after them.", "structure": {"cell": {"a": 10.441, "b": 13.564, "c": 12.993}, "sites": [["Li", "4a", 0, 0, 0.25], ["Np", "8j", 0.2355, 0.4205, 0], ["Cl", "4d", 0.5, 0, 0], ["Cl", "8j", 0.0597, 0.8311, 0], ["Cl", "16k", 0.1551, 0.3142, 0.1398], ["Cl", "16k", 0.1801, 0.043, 0.1312]], "relaxed_in": "r²SCAN+rVV10", "starting_structure": "a calculated one from the Alexandria database"}, "values": {"magnetic_order": "antiferromagnetic", "kind_of_order_is_decided_in_this_method": true, "net_moment_μB_per_formula_unit": 0.0, "site_moments_μB": {"Np": [2.13, -2.13], "Cl2": [0.04, -0.04], "Cl3": [0.08, -0.08], "Cl4": [0.06, -0.06]}, "with_spin_orbit": {"sizes_of_spin_moments_μB": {"Np": 1.97}}, "without_it_on_the_same_k_points": {"sizes_of_spin_moments_μB": {"Np": 2.13}}, "list_of_orders": [{"order": "the ground state's order (spins opposed in all of the Np–Np pairs at 5.38 Å, all at 5.92 Å, all at 6.77 Å and none at 6.88 Å)", "energy_meV_per_magnetic_atom": -18.1}, {"order": "spins opposed in all of the Np–Np pairs at 5.38 Å, all at 5.92 Å, all at 6.77 Å and all at 6.88 Å", "energy_meV_per_magnetic_atom": -17.6}, {"order": "spins opposed in all of the Np–Np pairs at 5.38 Å, all at 5.92 Å, none at 6.77 Å and none at 6.88 Å", "energy_meV_per_magnetic_atom": -17.6}, {"order": "spins opposed in all of the Np–Np pairs at 5.38 Å, all at 5.92 Å, none at 6.77 Å and all at 6.88 Å", "energy_meV_per_magnetic_atom": -17.3}, {"order": "parallel spins", "energy_meV_per_magnetic_atom": 0}]}, "ground_state": {"method": "r²SCAN+rVV10", "program": "dft", "energy_above_hull_meV_per_atom": 100}, "notes_on_the_results": {"notes": ["By their coarse meshes of k-points, the list's energies can be several meV off.", "Spins are opposed in all of the Np–Np pairs at 5.37 Å and in all at 5.93 Å. The spins form (011) layers 1.5 to 3.2 Å apart, two up and two down. The pairs that Cl bridges at over 140° are Np–Cl–Np at 5.37 Å (180°), all opposed.", "This is the lowest state found from 19 collinear starts. The list's distances and energies, per Np, are from rougher runs with fewer k-points, on the structure relaxed from parallel spins. With the two compared states relaxed and with the full k-points, this state lies 23 meV per Np below parallel spins. The list leaves out further states, from −9.9 up."]}}